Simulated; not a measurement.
{"step": "Al(C2H5)2(dmap)* → Al(C2H5)(dmap)* + C2H5*", "abbreviations": {"dmap": "1-dimethylamino-2-propoxide, C5H12NO"}, "face": "θ-CuAl₂(101)", "about": "Part of a network of reactions for the thermal atomic layer deposition of CuAl2 on itself. The slab was cut from the crystal at rev-vdW-DF2's lattice (a = 6.044, c = 4.870 Å), and is 6.3 Å thick, with its lowest 42% of atoms held and Al and Cu outermost. In rev-vdW-DF2 its surface energy is 20% above that of the lowest face that was tried, (001), at chemical potentials midway between those of the film's equilibria with its two neighbouring solids. In rev-vdW-DF2's tests of this slab with Cl, CO and an adatom, a finer k-mesh than the energies' moved an energy of adsorption by up to 0.03 eV (2.5%), a wider cell (where the site was the same) by 0.01 eV (1.1%), and more held layers by 0.11 eV (10.4%), where the percentages are of those energies' mean size. By rev-vdW-DF2's static energies this ending would take up more Al even at the film's Al-poor limit, so a lone fragment here binds to a face that would probably be partly covered. The film is taken to be this form of the crystal, though it may grow in another, or be amorphous.", "method": "Plane-wave PAW DFT in our DFT code. rev-vdW-DF2 made the structures and vibrations, from starts that learned potentials proposed, and r²SCAN+rVV10, optB88-vdW and RPBE are single points on those structures. optB88-vdW is close kin to rev-vdW-DF2, so their agreement shows little, and RPBE has no dispersion, so it binds large fragments too weakly. A star marks what is adsorbed. Each fragment is alone in its cell on a clean face, where a film that grows is crowded and rough. Energies are electronic, with no zero-point energy unless they say so. The slab is Al64Cu32, with its lowest 40 atoms held, in a cell of 1.88 nm² by 25 Å, with a dipole correction. Its k-mesh is 2×2 shifted for structures and 2×2 shifted for energies, which are extrapolated from a Gaussian smearing of 0.2 eV. Each energy had a search for lower electronic states. rev-vdW-DF2's also tested for a magnet, and the other methods have spin only where it found one. Wavenumbers are with the slab held still, so by the reduced mass the stretch of a bond to one of its atoms is too low, by up to about half where that atom is much the lighter. Reactants and products are each at their lowest found, and apart, from runs that aren't among those timed here. Free molecules and solids were relaxed in rev-vdW-DF2 too, in cells and meshes of their own, and each method has one cutoff for them and the slab. Atoms count as bonded within 1.22 times the sum of their covalent radii plus 0.1 Å, and hollows of different stacking aren't told apart.", "search": "The learned potential PET-MAD began 18 scans and 40 guesses with the bonds half made, and refined the lowest, which it also tried at 24 other places. Another learned potential climbed from 32 copies of the lowest tops. DFT tried 3 of the lowest paths, and a lower one may exist. Moves between sites and conformers are taken to be faster than the step. One calculator jumped between all these structures, which is the likely cause of any warning on its trajectory's energy.", "known_errors": ["Against 15 barriers of small molecules on Ru, Rh, Ir and NiAl, derived from measurements (three are those of functionals that match molecular beams, one of them RPBE), the mean absolute error was 0.41 eV (46% of the mean size) in rev-vdW-DF2, 0.50 (55%) in r²SCAN+rVV10, 0.35 (39%) in optB88-vdW and 0.16 (18%) in RPBE. On average rev-vdW-DF2 put the 7 from the gas 0.56 eV (77%) too low, the 5 splittings on the surface 0.29 eV (31%) too low and the 3 recombinations 0.28 eV (22%) too high. In rev-vdW-DF2, 29 differences between them of over 0.2 eV (0.87 on average) were 58% off, and 86% had the right sign. So rev-vdW-DF2 missed our pass mark (0.2 eV and 25%, with differences under 50% off and 85% right in sign). RPBE met it. Trends between faces are barely tested. No measured case had a halogen, a precursor or a large ligand, or was on Mo or a silicide.", "In all 26 whole reactions that were checked against tabulated enthalpies (of metal halides, carbonyls and RuO₄), all four methods put the way from the gaseous precursor to the film too far uphill, by a mean 1.6 to 1.9 eV a molecule (47% to 57% of the mean size). Their spread doesn't show this error, and how it's shared among the steps is unknown.", "A random 162 steps were searched again on PET-MAD alone, about three times as hard and from another seed. In rev-vdW-DF2 its top was over 0.1 eV lower (about 14% of a typical barrier) in 24, and that much higher in 11. Only 10 of the lower ones were converged saddles that lead to the products, and those were at most 0.5 eV lower.", "As a test of the program alone, VASP made r²SCAN+rVV10 single points on the same structures for 1099 steps of smaller fragments without spin. Its barriers differed from our DFT code's by a mean 0.004 eV (0.6% of their mean size), and by at most 0.03."], "outcome": "The top is a saddle that was converged on DFT's forces, with a negative curvature along its mode. DFT relaxations from its two sides gave the structures before and after it. Those could stop at 0.05 eV/Å, so either may be a shelf and no true minimum.", "top_above_the_reactants_eV": {"rev-vdW-DF2": 0.62, "r²SCAN+rVV10": 0.6, "optB88-vdW": 0.7, "RPBE": 0.67, "range": "0.10 eV, 15% of their mean size (0.10 eV without RPBE)"}, "top_above_the_free_molecule_eV": {"rev-vdW-DF2": -0.98, "r²SCAN+rVV10": -1.18, "optB88-vdW": -1.03, "RPBE": 0.72, "range": "1.90 eV, 194% of their mean size (0.20 eV without RPBE)", "signs": "differ, but only by RPBE's"}, "reaction_energy_eV": {"rev-vdW-DF2": -0.41, "r²SCAN+rVV10": -0.7, "optB88-vdW": -0.34, "RPBE": -0.6, "range": "0.36 eV, 70% of their mean size (0.36 eV without RPBE)", "signs": "agree"}, "rates": {"about": "By transition-state theory, at kT/h over the highest in free energy of the top and the two sides, with no tunnelling, diffusion or count of equivalent paths. Where two fragments meet, a constant is per site, and is to be multiplied by both coverages. The adsorbate's atoms vibrate harmonically on a rigid slab, with imaginary modes and those under 50 cm⁻¹ raised to that, which understates the entropy of what is loosely bound.", "°C": [200, 300, 400], "forward": {"rev-vdW-DF2_zero_point_change_to_the_top_eV": -0.01, "rev-vdW-DF2_prefactor_over_the_top_at_300_°C_per_s": "2.9e+12", "log10_rate_constant_per_s": {"rev-vdW-DF2": [6.0, 7.1, 7.9], "r²SCAN+rVV10": [6.2, 7.3, 8.1], "optB88-vdW": [5.1, 6.4, 7.3], "RPBE": [5.4, 6.7, 7.5], "range": [1.1, 0.9, 0.8], "range_without_RPBE": [1.1, 0.9, 0.8]}}, "backward": {"rev-vdW-DF2_zero_point_change_to_the_top_eV": -0.03, "rev-vdW-DF2_prefactor_over_the_top_at_300_°C_per_s": "1.2e+12", "log10_rate_constant_per_s": {"rev-vdW-DF2": [1.4, 3.3, 4.6], "r²SCAN+rVV10": [-1.5, 0.9, 2.6], "optB88-vdW": [1.2, 3.2, 4.5], "RPBE": [-1.2, 1.1, 2.8], "range": [2.9, 2.4, 2.0], "range_without_RPBE": [2.9, 2.4, 2.0]}}, "from_the_gas": {"about": "Of an ideal gas that is trapped at every collision, and then either leaves or takes this step, on 15 sites a nm².", "collisions_per_site_and_s_at_10_Pa": [5900.0, 5400.0, 4900.0], "log10_chance_per_collision": {"rev-vdW-DF2": [0.0, 0.0, 0.0], "r²SCAN+rVV10": [0.0, 0.0, 0.0], "optB88-vdW": [0.0, 0.0, 0.0], "RPBE": [-14.2, -12.7, -11.6], "range": [14.2, 12.7, 11.6], "range_without_RPBE": [0.0, 0.0, 0.0]}}}, "in_rev-vdW-DF2": {"apart": {"Al(C2H5)2(dmap)*": "Al to 1 Al and 1 Cu; O to 1 Al; N to 1 Al", "Al(C2H5)(dmap)*": "Al to 1 Al and 1 Cu; O to 1 Al", "C2H5*": "C to 1 Al"}, "along_the_path": {"before": {"eV_against_the_top_on_the_structures_mesh": -0.58, "parting_Al1–C2_Å": 1.97, "bonded": "O to 1 Al"}, "top": {"eV_against_the_top_on_the_structures_mesh": 0.0, "parting_Al1–C2_Å": 2.34, "bonded": "Al to 1 Al and 1 Cu; C to 1 Al; O to 1 Al"}, "after": {"eV_against_the_top_on_the_structures_mesh": -0.96, "parting_Al1–C2_Å": 4.66, "bonded": "Al to 1 Al and 1 Cu; C to 1 Al; O to 1 Al"}}, "at_the_top": {"bonds_to_the_slab_Å": {"Al1–Cu(s)": [2.61], "Al1–Al(s)": [3.05], "C2–Al(s)": [2.32], "O22–Al(s)": [1.85]}, "own_bonds_Å": {"Al1–C2": 2.34, "C2–C5": 1.52, "Al1–C9": 2.0, "C9–C12": 1.53, "C16–C20": 1.52, "Al1–O22": 1.98, "C20–O22": 1.45, "C20–C23": 1.53, "Al1–N26": 2.18, "C23–N26": 1.49, "N26–C27": 1.48, "N26–C31": 1.48}, "bader_charge_e": -0.33, "bader_charges_e": {"Al1": 2.13, "C2": -0.77, "C5": 0.03, "C9": -0.62, "C12": 0.03, "C16": 0.02, "C20": 0.46, "O22": -1.42, "C23": 0.29, "N26": -1.08, "C27": 0.3, "C31": 0.28}, "work_function_eV": {"clean": 4.58, "with_it": 3.47}, "d_band_centre_of_the_bonded_atoms_when_clean_eV": -3.3, "largest_move_of_a_slab_atom_Å": 0.54, "wavenumbers_cm-1": "434i 47 53 59 67 73 87 110 116 139 155 162 171 177 184 191 202 213 228 244 256 279 287 290 315 341 363 427 459 480 505 538 570 591 619 791 821 838 842 895 912 922 935 987 988 991 1004 1038 1040 1070 1083 1117 1131 1162 1169 1172 1213 1225 1258 1299 1322 1330 1352 1355 1362 1371 1386 1391 1415 1426 1427 1431 1432 1433 1438 1442 1445 1451 1457 1459 2882 2886 2886 2910 2912 2913 2919 2925 2927 2936 2957 2968 2976 2979 2981 3001 3002 3018 3018 3035 3059 3061", "structure_Å": "Al1 0.00 0.00 2.12; C2 -2.09 1.03 1.88; H3 -1.50 1.30 0.99; H4 -2.62 0.08 1.89; C5 -2.35 2.09 2.95; H6 -2.09 3.09 2.56; H7 -3.41 2.13 3.24; H8 -1.75 1.95 3.86; C9 1.01 1.23 3.33; H10 0.60 2.24 3.16; H11 0.80 1.00 4.39; C12 2.53 1.28 3.12; H13 3.01 0.29 3.25; H14 2.79 1.61 2.10; H15 3.03 1.97 3.82; C16 2.70 -2.87 3.19; H17 2.77 -3.63 3.98; H18 3.26 -3.23 2.31; H19 3.18 -1.94 3.54; C20 1.25 -2.62 2.83; H21 0.81 -3.55 2.44; O22 1.12 -1.60 1.81; C23 0.44 -2.10 4.02; H24 0.20 -2.93 4.71; H25 1.02 -1.35 4.57; N26 -0.80 -1.44 3.54; C27 -1.51 -0.84 4.69; H28 -0.87 -0.10 5.18; H29 -2.42 -0.34 4.33; H30 -1.79 -1.62 5.42; C31 -1.70 -2.45 2.92; H32 -1.92 -3.26 3.63; H33 -2.64 -1.97 2.63; H34 -1.24 -2.87 2.01; Cu(s) 0.64 0.56 -0.35; Al(s) 1.21 -1.80 -0.03; Al(s) -3.48 1.50 0.09"}}, "notes": ["Whatever has over nine atoms other than H is in a wider cell than the rest. Each energy is taken against its own cell's clean slab.", "No barrier was sought between the gas and its adsorbed state."], "run_times": ["a search for a fragment's poses with the learned potential PET-MAD (130 atoms): 1,258 s on 16 vCPUs (Intel Xeon).", "a search for a step's saddles with the learned potential PET-MAD (130 atoms): 2,387 s on 16 vCPUs (AMD EPYC).", "rev-vdW-DF2 search for a saddle and its ends in our DFT code, with the learned potential PET-MAD choosing the steps (130 atoms): 2,503 s on 16 vCPUs (Intel Xeon).", "rev-vdW-DF2 relaxation of a slab in our DFT code (96 atoms): 142 s on 16 vCPUs (Intel Xeon).", "rev-vdW-DF2 single point on a slab in our DFT code, with a search for lower electronic states, 3 runs (96 to 130 atoms): 40 to 200 s each on 16 vCPUs (AMD EPYC, Intel Xeon).", "r²SCAN+rVV10 single point on a slab in our DFT code, with a search for lower electronic states, 2 runs (96 to 130 atoms): 136 to 424 s each on 16 vCPUs (Intel Xeon).", "optB88-vdW single point on a slab in our DFT code, with a search for lower electronic states, 2 runs (96 to 130 atoms): 31 to 68 s each on 16 vCPUs (AMD EPYC).", "RPBE single point on a slab in our DFT code, with a search for lower electronic states, 2 runs (96 to 130 atoms): 27 s each on 16 vCPUs (AMD EPYC).", "searches for saddles and their ends with a learned potential, and not DFT (130 atoms): 12 s on one shared H100.", "rev-vdW-DF2 force constants of an adsorbate by finite differences in our DFT code, 6 runs (130 atoms): 662 to 1,333 s each on 16 vCPUs (AMD EPYC, Intel Xeon)."]}